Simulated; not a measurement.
{"formula": "C11H11BrS3Si", "space_group": "P-1", "property": "orbital make-up of the electronic states", "method": {"name": "r²SCAN+rVV10, with Löwdin's projections of the states", "program": "our DFT code", "known_error": "In our tests on 61 crystals, our DFT code and VASP agreed within 0.05 eV on a centre and 1 point on a share nine times in ten, but another choice of orbitals often changes a share by 10 to 60% of itself, and typically moves a centre by 0.1 eV, or by 0.3 for an early metal's d and 0.7 for a metal's p."}, "notes": ["Our DFT code projects the states on free atoms' orbitals, made orthogonal by Löwdin's method, and our own script averages over energy, so counts and shares are approximate.", "A shell's centre is the mean energy of the middle 80% of its filled states, over all its element's atoms, and its marks are the means around their 10% and 90% points. Its count includes its share of the bonds, so a formally empty shell has one too.", "Energies are from the valence-band top, and states are counted down to −12 eV, or −17 for Si 3p, C 2p, S 3p and Br 4p. A shell may have gaps between its marks, so its centre is a mean and needn't be a level. Weight in a distant band can pull a mark far out, and the centre too.", "The shares of the highest filled and the lowest empty state are means over any states that are degenerate with them. Those within 0.3 eV can differ, since a flatter band nearby can outweigh that state.", "The rest of the states lies in shells that aren't named, such as most elements' outer s, or in no orbital, as between the atoms.", "These states are calculated without spin–orbit coupling, which would split Br 4p.", "The remaining notes are on the crystal's structure and ground state.", "In a crystal of molecules, the gap in r²SCAN+rVV10 was typically 35 to 45% narrower than by G₀W₀ in our tests."], "values": {"filled_shells": {"Si 3p": {"electrons_per_atom": 1.9, "centre_eV": null, "lower_mark_eV": null, "upper_mark_eV": -2.1}, "C 2p": {"electrons_per_atom": 3.2, "centre_eV": null, "lower_mark_eV": null, "upper_mark_eV": -1.3}, "H 1s": {"electrons_per_atom": 0.6, "centre_eV": -4.9, "lower_mark_eV": -7.1, "upper_mark_eV": -3.2}, "S 3p": {"electrons_per_atom": 3.9, "centre_eV": -4.02, "lower_mark_eV": null, "upper_mark_eV": -0.7}, "Br 4p": {"electrons_per_atom": 5.1, "centre_eV": -3.04, "lower_mark_eV": -6.5, "upper_mark_eV": -1.5}}, "shares_within_0.3_eV_of_the_valence_band_top_percent": {"C 2p": 60, "S 3p": 34, "Br 4p": 4, "the rest": 2}, "shares_within_0.3_eV_of_the_conduction_band_bottom_percent": {"C 2p": 28, "S 3p": 22, "Br 4p": 18, "H 1s": 1, "the rest": 31}, "shares_of_the_highest_filled_state_percent": {"C 2p": 53, "S 3p": 41, "Br 4p": 4, "the rest": 2}, "shares_of_the_lowest_empty_state_percent": {"C 2p": 26, "S 3p": 22, "Br 4p": 19, "H 1s": 1, "the rest": 32}}, "structure": {"cell": {"a": 7.893, "b": 9.31, "c": 9.748, "alpha": 87.07, "beta": 80, "gamma": 68.42}, "sites": [["Si", "2i", 0.1378, 0.1928, 0.4281], ["C", "2i", 0.1123, 0.7257, 0.5864], ["C", "2i", 0.1646, 0.4558, 0.2653], ["C", "2i", 0.1729, 0.7486, 0.0224], ["C", "2i", 0.1756, 0.1461, 0.6117], ["C", "2i", 0.2344, 0.3428, 0.3588], ["C", "2i", 0.2469, 0.8433, 0.944], ["C", "2i", 0.2564, 0.015, 0.3161], ["C", "2i", 0.2826, 0.5376, 0.215], ["C", "2i", 0.2862, 0.6552, 0.1157], ["C", "2i", 0.4434, 0.4847, 0.274], ["C", "2i", 0.4487, 0.6846, 0.1036], ["H", "2i", 0.034, 0.4771, 0.2314], ["H", "2i", 0.1281, 0.7044, 0.6958], ["H", "2i", 0.1214, 0.2495, 0.6778], ["H", "2i", 0.1066, 0.0675, 0.656], ["H", "2i", 0.1797, 0.8066, 0.5476], ["H", "2i", 0.185, 0.6173, 0.5276], ["H", "2i", 0.1903, 0.924, 0.8654], ["H", "2i", 0.207, 0.9221, 0.3523], ["H", "2i", 0.2324, 0.04, 0.209], ["H", "2i", 0.3227, 0.0892, 0.617], ["H", "2i", 0.4059, 0.9699, 0.3137], ["S", "2i", 0.4028, 0.4237, 0.7862], ["S", "2i", 0.4473, 0.3378, 0.3881], ["S", "2i", 0.4612, 0.8208, 0.9814], ["Br", "2i", 0.054, 0.2654, 0.998]], "relaxed_in": "r²SCAN+rVV10", "starting_structure": "a measured one from the Crystallography Open Database"}, "ground_state": {"method": "r²SCAN+rVV10", "program": "our DFT code", "energy_above_hull_meV_per_atom": 231, "magnetic_order": "none"}, "notes_on_the_results": {"notes": ["Part of Si 3p lies far down, among the s bands, which pull its lower mark down to −12.4 eV, and can pull its centre too, which comes out at −4.87 eV, so neither is given as a value.", "Part of C 2p lies far down, among the s bands, which pull its lower mark down to −11.3 eV, and can pull its centre too, which comes out at −5.03 eV, so neither is given as a value.", "Part of S 3p lies far down, among the s bands, which pull its lower mark down to −8.9 eV, so that isn't given as a value.", "The remaining notes are on the crystal's structure and ground state.", "Its volume ends 7% smaller than in the measured structure from which it began. The calculation leaves out thermal and zero-point expansion."]}, "run_times": {"this_property": ["Our DFT code, r²SCAN+rVV10 single point with density of states (54 atoms, 36 k-points, 336-point k-mesh for the density of states): 1.9 min on 16 vCPUs (AMD EPYC)."]}}